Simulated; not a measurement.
{"formula": "TlIn2UTe4", "space_group": "P2/m", "property": "magnetic ground state among collinear orders", "method": {"name": "r²SCAN+rVV10", "program": "dft", "known_error": "On compounds of Ce, Yb and the actinides in our tests, it told rightly whether a magnet has a net moment or is an antiferromagnet in 29 of 41, and gave moments to 30 of 43 that have no magnetic order. Its competing phases and elements may have used any of our builds. Put on one zero, their energies agreed within 0.13 meV per atom in nine of ten, but about one magnetic run in fifty ended in another state."}, "notes": ["The moments are spins alone, and a site's is that within a sphere whose radius is about 0.4 of its atom's shortest bond.", "A label such as Te1 counts that element's sites, in the structure's order.", "The values with spin–orbit coupling rest on a further run, with no atom moved and the spins started along c. All the others leave it out. A small change in an actinide's spin doesn't show that the coupling matters little.", "A partly filled 5f shell has several states in r²SCAN, and a calculation can end in one that is up to 0.1 eV per atom above the lowest, with another gap and another ranking of the magnetic orders. In our tests, r²SCAN's volumes for metals with moments on uranium ran from 4% too small to 7% too large.", "The moments on uranium are the spins alone, without the orbital moment, which opposes the spin and is usually as large or larger. The real moments on uranium, and their order, may be quite different, and in many such metals they vanish.", "DFT can miss strong correlation in the 5f bands of uranium, so the real states at the Fermi level may be quite different.", "r²SCAN+rVV10 can give a metal moments that are too large, or that the real one lacks, and can choose the wrong order."], "caution": "Some of these results are doubtful; see the notes after them.", "values": {"magnetic_order": "antiferromagnetic", "kind_of_order_is_decided_in_this_method": true, "net_moment_μB_per_formula_unit": 0.0, "site_moments_μB": {"U": [2.54, -2.54], "Te1": [0.06, -0.06]}, "with_spin_orbit": {"sizes_of_spin_moments_μB": {"U": 2.36}}, "without_it_on_the_same_k_points": {"sizes_of_spin_moments_μB": {"U": 2.53}}, "list_of_orders": [{"order": "the ground state's order (spins opposed in none of the U–U pairs at 4.30 Å, all at 7.87 Å and all at 8.36 Å)", "energy_meV_per_magnetic_atom": -22}, {"order": "spins opposed in none of the U–U pairs at 4.30 Å, all at 7.87 Å and none at 8.36 Å", "energy_meV_per_magnetic_atom": -15.9}, {"order": "spins opposed in none of the U–U pairs at 4.30 Å, none at 7.87 Å and all at 8.36 Å", "energy_meV_per_magnetic_atom": -10.8}, {"order": "parallel spins", "energy_meV_per_magnetic_atom": 0}, {"order": "spins opposed in all of the U–U pairs at 4.30 Å, all at 7.87 Å and none at 8.36 Å", "energy_meV_per_magnetic_atom": 14.4}]}, "structure": {"cell": {"a": 7.888, "b": 4.302, "c": 8.344, "beta": 107.86}, "sites": [["Tl", "1a", 0, 0, 0], ["In", "1e", 0.5, 0.5, 0], ["In", "1g", 0.5, 0, 0.5], ["U", "1f", 0, 0.5, 0.5], ["Te", "2m", 0.2423, 0, 0.7261], ["Te", "2n", 0.2699, 0.5, 0.2872]], "relaxed_in": "r²SCAN+rVV10", "starting_structure": "a calculated one from the Alexandria database"}, "ground_state": {"method": "r²SCAN+rVV10", "program": "dft", "energy_above_hull_meV_per_atom": 89}, "notes_on_the_results": {"notes": ["By their coarse meshes of k-points, the list's energies can be several meV off.", "Spins are parallel out to 4.30 Å, and opposed in all of the U–U pairs at 7.89 Å and in all at 8.34 Å. The spins form alternating (1 0 −1) layers, 6.5 Å apart.", "This is the lowest state found from nine collinear starts. The list's distances and energies, per U, are from rougher runs with fewer k-points, on the structure relaxed from parallel spins. With the two compared states relaxed and with the full k-points, this state lies 11.2 meV per U below parallel spins. The list leaves out further states, from +17.2 up.", "Spin–orbit coupling takes the ground state's density of states at the Fermi level from 0.34 to 0.59 per eV per atom. So large a change may come from a sharp peak, and is then unreliable."]}}